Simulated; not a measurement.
{"material": "amorphous SiO₂/largely crystalline HfO₂ with an oxide layer of 75% Be and 25% In", "family": "dipole layers between amorphous silica and largely crystalline hafnia", "design": {"dopant": "In", "codopant": "Be", "share": 75}, "added_cations_1e14_per_cm2": {"Be": 5.44, "In": 1.81}, "method": "Learned potentials made this structure. NEP89 quenched the two films, and PET-MAD relaxed them, and then, with every mass set to 25 u, melted the middle of the stack at 5000 K, held it at 3200 K for 4.5 ps, cooled it to 1400 K in 9 ps and then to 100 K, and relaxed it. r²SCAN at 500 eV (PAW, Γ point, dipole correction) then relaxed it for up to 12 steps, towards 0.12 eV/Å. Atoms tagged 0 stayed where the potentials put them, and those tagged 2 moved as one body. The undoped stacks' and crystalline oxides' values were calculated beforehand in the DFT code, with the same PAW files. A threshold shift is the vacuum step of a blank, which is the same stack with a layer of HfO₂, less this stack's.", "check_against_measurements": "This method missed its check: for six elements, differences between mean shifts were 0.32 V off, where 0.25 was allowed and predicting no change gives 0.44. That supports a large change's direction, and not its size. The other quantities are unchecked. No measured shift was compared for Be. No measured shift was compared for In.", "limits": "There is no silicon channel, gate metal or fixed charge, and the layer was put at the interface by hand. The potentials have no explicit long-range electrostatics. PET-MAD's energies favour large dipoles more than r²SCAN's do, so it probably exaggerates differences between layers. The slab's free faces can set its gap. The melt's height is fixed by an assumed volume for each oxide, which the added thickness mostly repeats.", "note": "This is one small glass. Its step scatters from glass to glass by 0.6 to 1.2 V, depending on the layer, so only the mean of many is a prediction. A state's shares are as the DFT code divides it among the atoms, and another division would give other shares.", "zero_of_the_shifts": "The blank only adds HfO₂ to HfO₂, which should shift nothing, yet its vacuum step lies 0.26 ± 0.05 V from that of the stack with no layer, for an unknown cause. So the zero of these shifts is unsure by about that much, and those from the blank were mostly more negative than the measured ones.", "threshold_shift_of_all_cells_V": {"mean": 0.143, "standard_error": 0.076, "cells": 128, "mean_from_the_stack_with_no_layer": 0.407}, "r2SCAN": {"vacuum_step_hafnia_less_silica_eV": -1.698, "slab_gap_eV": 3.439, "highest_filled_state_shares": {"O": 0.96, "Si": 0.03, "Hf": 0.0, "Be": 0.0, "In": 0.0}, "lowest_empty_state_shares": {"O": 0.5, "Si": 0.04, "Hf": 0.06, "Be": 0.02, "In": 0.39}, "threshold_shift_V": 0.021, "largest_force_left_eV_per_angstrom": 0.055, "dopants": {"Be": {"effective_coordination_number": 3.09, "oxygen_bond_angstrom": 1.559, "share_of_its_oxygens_on_Si": 0.24, "share_of_its_oxygens_on_Hf": 0.76}, "In": {"effective_coordination_number": 4.73, "oxygen_bond_angstrom": 2.135, "share_of_its_oxygens_on_Si": 0.25, "share_of_its_oxygens_on_Hf": 0.75}}, "Si_O_Si_bridges": 42, "oxygens_on_one_Si": 12, "O_O_bonds": 0}, "structure_from_the_learned_potentials": {"cell_angstrom": [10.5, 10.5, 28.0], "elements": "O O O O Si O O Si Si Si O O Si O O O O Si Si O O O O O Si Si O Si O O O O O Si Si Si O Si Si Si Si O O O O O O Si O O O O O O O O O O Si Si Si O O Si O O Si O O O Si O O O Hf O O Hf O O O Hf O O Hf O Hf Hf O O O O Hf Hf Hf O O O Hf Hf O O O O O O O Hf Hf Hf Hf O O Hf Hf O O O O Hf O O Hf Hf O Hf O Hf O O O Hf O O O O O O Hf O O O O O O Be Be Be Be O O O O O O Be O Be In O In", "tags": "01001011111001110110111010011010100000000111001001101010000100000110111021211212122221222112111221122222221111111222111112112112121212122222121111111111111111111", "positions_angstrom": [[6.782, 2.084, 7.449], [10.29, 6.823, 10.175], [2.41, 1.189, 8.246], [6.141, 0.869, 5.209], [1.288, 8.292, 12.11], [6.708, 7.78, 6.478], [4.807, 7.4, 12.483], [0.049, 0.538, 11.274], [10.048, 5.219, 9.73], [6.658, 10.482, 13.668], [3.668, 5.064, 12.098], [4.824, 8.987, 5.33], [7.979, 6.825, 6.896], [4.693, 2.356, 12.031], [4.472, 6.209, 9.963], [4.212, 2.206, 16.979], [10.348, 5.186, 8.131], [2.518, 0.357, 9.621], [8.666, 7.134, 9.796], [9.706, 1.882, 7.852], [1.381, 1.012, 10.516], [7.175, 8.941, 13.391], [8.409, 5.464, 9.911], [5.014, 4.557, 7.646], [5.153, 1.018, 11.121], [10.426, 5.354, 6.516], [1.465, 5.712, 6.064], [0.573, 3.221, 12.124], [2.203, 9.324, 9.231], [2.702, 5.34, 8.342], [0.165, 4.058, 10.707], [10.083, 3.88, 5.959], [10.317, 1.749, 12.343], [9.359, 0.531, 8.686], [7.016, 2.098, 5.836], [4.957, 0.007, 5.938], [5.346, 5.989, 5.388], [6.513, 0.741, 8.306], [1.21, 9.049, 7.97], [5.143, 7.518, 5.997], [9.977, 2.309, 6.305], [7.904, 8.171, 10.721], [0.22, 9.437, 11.551], [0.101, 4.19, 13.326], [9.336, 6.486, 6.02], [7.905, 10.429, 8.325], [3.858, 0.339, 10.486], [2.366, 6.455, 7.215], [0.948, 1.643, 5.97], [5.691, 0.127, 12.349], [6.147, 1.184, 9.856], [7.331, 5.355, 7.085], [5.109, 3.176, 14.786], [8.602, 1.874, 5.496], [4.261, 3.633, 9.943], [1.222, 7.476, 7.76], [6.362, 3.542, 5.436], [3.753, 7.246, 6.861], [2.174, 0.802, 6.65], [3.83, 6.589, 11.454], [5.979, 4.816, 6.366], [10.334, 9.829, 8.245], [5.356, 10.391, 7.535], [4.13, 4.898, 8.963], [1.809, 9.721, 6.622], [2.412, 7.39, 11.307], [4.708, 3.95, 11.492], [3.577, 0.885, 5.83], [9.31, 0.752, 10.266], [6.177, 4.445, 11.775], [2.266, 9.399, 14.608], [8.545, 7.534, 8.216], [7.64, 5.534, 20.964], [9.47, 9.368, 18.87], [2.388, 6.653, 21.261], [0.856, 8.92, 15.196], [4.217, 10.102, 17.567], [9.39, 1.402, 21.262], [0.383, 7.234, 12.923], [7.638, 8.06, 20.772], [7.852, 6.527, 12.683], [4.138, 4.07, 22.361], [4.13, 2.813, 20.778], [5.889, 8.026, 22.724], [2.388, 1.404, 21.262], [2.656, 0.472, 15.032], [5.89, 6.652, 21.256], [4.138, 9.319, 22.359], [2.391, 5.219, 22.791], [9.425, 6.824, 19.054], [2.259, 4.18, 18.832], [0.635, 8.06, 20.774], [7.581, 3.045, 18.525], [0.593, 2.942, 18.641], [7.069, 3.023, 14.916], [5.892, 5.218, 22.784], [0.637, 2.81, 20.78], [7.666, 4.548, 16.71], [5.797, 0.589, 17.191], [5.89, 1.402, 21.26], [9.389, 2.775, 22.732], [2.386, 8.026, 22.73], [5.889, 10.466, 22.787], [2.39, 10.468, 22.788], [4.138, 0.287, 20.968], [7.638, 2.81, 20.776], [6.036, 7.021, 18.929], [9.585, 5.862, 13.487], [7.733, 8.185, 18.704], [2.305, 5.669, 17.562], [2.578, 0.687, 17.269], [9.364, 4.114, 18.647], [1.498, 9.722, 17.86], [0.638, 9.315, 22.359], [7.639, 9.314, 22.357], [9.39, 10.465, 22.789], [7.367, 10.039, 17.927], [2.298, 1.625, 19.091], [5.991, 1.63, 19.034], [9.376, 5.695, 17.265], [7.269, 2.064, 16.725], [7.64, 0.285, 20.97], [5.248, 8.08, 14.303], [6.09, 5.858, 17.264], [9.388, 8.023, 22.727], [0.675, 8.272, 18.741], [2.285, 6.902, 19.082], [7.64, 4.068, 22.357], [0.948, 2.041, 16.862], [9.388, 5.217, 22.786], [5.716, 6.657, 15.46], [0.64, 4.067, 22.363], [0.669, 4.516, 16.864], [5.888, 2.778, 22.728], [7.841, 7.072, 17.082], [0.64, 0.284, 20.969], [0.641, 5.532, 20.97], [2.388, 2.777, 22.734], [9.391, 6.651, 21.257], [4.13, 8.062, 20.774], [9.253, 1.558, 18.987], [4.138, 5.536, 20.969], [2.591, 3.52, 15.326], [3.467, 8.408, 15.082], [2.13, 2.885, 12.267], [1.285, 3.309, 16.044], [7.142, 5.141, 12.652], [8.77, 0.158, 18.5], [7.608, 7.973, 12.184], [6.017, 4.294, 18.691], [7.474, 1.338, 13.916], [5.786, 10.158, 15.047], [4.122, 4.997, 16.948], [9.74, 6.494, 15.32], [7.927, 4.402, 13.819], [4.05, 3.545, 15.975], [0.718, 7.051, 17.081], [0.3, 7.621, 15.653], [3.222, 2.223, 13.814], [2.241, 9.311, 12.992], [4.212, 3.216, 18.792]]}, "structure_after_r2SCAN": {"cell_angstrom": [10.5, 10.5, 28.0], "elements": "O O O O Si O O Si Si Si O O Si O O O O Si Si O O O O O Si Si O Si O O O O O Si Si Si O Si Si Si Si O O O O O O Si O O O O O O O O O O Si Si Si O O Si O O Si O O O Si O O O Hf O O Hf O O O Hf O O Hf O Hf Hf O O O O Hf Hf Hf O O O Hf Hf O O O O O O O Hf Hf Hf Hf O O Hf Hf O O O O Hf O O Hf Hf O Hf O Hf O O O Hf O O O O O O Hf O O O O O O Be Be Be Be O O O O O O Be O Be In O In", "tags": "01001011111001110110111010011010100000000111001001101010000100000110111021211212122221222112111221122222221111111222111112112112121212122222121111111111111111111", "positions_angstrom": [[6.782, 2.084, 7.449], [10.311, 6.806, 10.164], [2.41, 1.189, 8.246], [6.141, 0.869, 5.209], [1.301, 8.26, 12.04], [6.708, 7.78, 6.478], [4.847, 7.381, 12.434], [0.054, 0.518, 11.262], [10.063, 5.202, 9.73], [6.708, 10.43, 13.616], [3.689, 5.054, 12.091], [4.824, 8.987, 5.33], [7.979, 6.825, 6.896], [4.742, 2.351, 12.014], [4.495, 6.199, 9.943], [4.356, 2.06, 16.901], [10.348, 5.186, 8.131], [2.526, 0.353, 9.615], [8.689, 7.12, 9.784], [9.706, 1.882, 7.852], [1.373, 1.0, 10.492], [7.22, 8.898, 13.33], [8.428, 5.451, 9.908], [5.014, 4.557, 7.646], [5.165, 0.998, 11.113], [10.426, 5.354, 6.516], [1.465, 5.712, 6.064], [0.631, 3.179, 12.117], [2.209, 9.32, 9.228], [2.702, 5.34, 8.342], [0.184, 4.048, 10.721], [10.083, 3.88, 5.959], [10.358, 1.718, 12.351], [9.359, 0.531, 8.686], [7.016, 2.098, 5.836], [4.957, 0.007, 5.938], [5.346, 5.989, 5.388], [6.513, 0.741, 8.306], [1.21, 9.049, 7.97], [5.143, 7.518, 5.997], [9.977, 2.309, 6.305], [7.936, 8.163, 10.704], [0.22, 9.414, 11.518], [0.208, 4.134, 13.347], [9.336, 6.486, 6.02], [7.905, 10.429, 8.325], [3.852, 0.34, 10.5], [2.366, 6.455, 7.215], [0.948, 1.643, 5.97], [5.68, 0.1, 12.35], [6.152, 1.178, 9.853], [7.331, 5.355, 7.085], [5.271, 3.102, 14.741], [8.602, 1.874, 5.496], [4.229, 3.626, 9.936], [1.222, 7.476, 7.76], [6.362, 3.542, 5.436], [3.753, 7.246, 6.861], [2.174, 0.802, 6.65], [3.855, 6.57, 11.43], [5.979, 4.816, 6.366], [10.334, 9.829, 8.245], [5.356, 10.391, 7.535], [4.13, 4.898, 8.963], [1.809, 9.721, 6.622], [2.436, 7.355, 11.255], [4.723, 3.944, 11.467], [3.577, 0.885, 5.83], [9.31, 0.758, 10.267], [6.191, 4.454, 11.704], [2.32, 9.318, 14.523], [8.545, 7.534, 8.216], [7.793, 5.342, 20.863], [9.63, 9.193, 18.752], [2.542, 6.461, 21.16], [0.925, 8.825, 15.13], [4.368, 9.945, 17.484], [9.544, 1.209, 21.161], [0.417, 7.195, 12.866], [7.791, 7.868, 20.671], [7.889, 6.484, 12.654], [4.292, 3.877, 22.26], [4.283, 2.62, 20.677], [6.042, 7.833, 22.623], [2.541, 1.212, 21.161], [2.738, 0.378, 14.958], [6.044, 6.459, 21.155], [4.291, 9.126, 22.258], [2.544, 5.027, 22.69], [9.572, 6.643, 18.955], [2.388, 4.01, 18.706], [0.789, 7.867, 20.674], [7.724, 2.863, 18.442], [0.725, 2.767, 18.542], [7.213, 2.946, 14.852], [6.045, 5.025, 22.684], [0.79, 2.618, 20.679], [7.799, 4.408, 16.57], [5.943, 0.442, 17.107], [6.043, 1.21, 21.16], [9.543, 2.582, 22.632], [2.539, 7.834, 22.629], [6.042, 10.274, 22.686], [2.543, 10.276, 22.688], [4.291, 0.095, 20.868], [7.791, 2.617, 20.676], [6.197, 6.843, 18.851], [9.644, 5.789, 13.404], [7.887, 8.021, 18.611], [2.434, 5.501, 17.431], [2.731, 0.525, 17.185], [9.493, 3.938, 18.535], [1.674, 9.555, 17.803], [0.792, 9.123, 22.258], [7.793, 9.122, 22.257], [9.543, 10.272, 22.688], [7.498, 9.878, 17.861], [2.438, 1.457, 19.0], [6.144, 1.464, 18.958], [9.507, 5.534, 17.161], [7.412, 1.915, 16.637], [7.793, 0.093, 20.87], [5.327, 8.019, 14.253], [6.23, 5.714, 17.176], [9.541, 7.831, 22.626], [0.83, 8.096, 18.639], [2.412, 6.696, 18.979], [7.794, 3.876, 22.256], [1.09, 1.889, 16.767], [9.541, 5.025, 22.686], [5.783, 6.609, 15.43], [0.793, 3.874, 22.263], [0.781, 4.367, 16.758], [6.041, 2.585, 22.628], [7.977, 6.921, 16.988], [0.793, 0.091, 20.868], [0.794, 5.34, 20.87], [2.541, 2.584, 22.633], [9.544, 6.459, 21.156], [4.284, 7.87, 20.674], [9.399, 1.37, 18.894], [4.291, 5.344, 20.869], [2.733, 3.4, 15.275], [3.532, 8.335, 14.979], [2.189, 2.832, 12.227], [1.407, 3.164, 15.954], [7.206, 5.086, 12.574], [8.907, -0.024, 18.409], [7.644, 7.92, 12.15], [6.173, 4.13, 18.591], [7.572, 1.255, 13.835], [5.868, 10.096, 15.012], [4.274, 4.845, 16.873], [9.837, 6.381, 15.234], [8.019, 4.303, 13.681], [4.199, 3.41, 15.909], [0.862, 6.908, 16.964], [0.402, 7.499, 15.565], [3.306, 2.126, 13.742], [2.262, 9.279, 12.911], [4.35, 3.088, 18.706]]}, "run_times": ["melt and quench of 2 cells with the learned potential PET-MAD, 64 runs (161 atoms): 4,097 to 6,039 s each on 4 vCPUs (AMD EPYC).", "r²SCAN relaxation, 128 runs (161 atoms): 120 to 942 s each on 16 vCPUs (AMD EPYC, Intel Xeon).", "HSE06 single point, 4 runs (161 atoms): 430 to 622 s each on 16 vCPUs (AMD EPYC)."]}